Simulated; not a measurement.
{"formula": "Na5Pr4Si4O16F", "space_group": "I-4", "property": "point defect", "of": {"defect": "Cl on O's site", "site": ["O", "8g", 0.1052, 0.3825, 0.0333]}, "method": {"name": "r²SCAN supercell at one k-point, searched from several starting structures in PBEsol, corrected for its size, and set against HSE06's band edges", "program": "VASP 6.6.1, with our DFT code for the band edges and the permittivity, and pydefect 0.10.1 for the correction"}, "notes": ["Aligned by the mean electrostatic potential, HSE06's valence-band top lies 0.78 eV below r²SCAN's, and its conduction-band bottom 0.15 eV above r²SCAN's, whose gap is 5.30 eV with the supercell's settings. The 4f electrons of Pr are held in the core, so any band edge, level or trapping that they would bring is left out. Unless it is said below, a deep level stays put while those edges move, so its depth changes by that edge's shift.", "The competing phases have Pr only as trivalent, so a real phase with another valence could raise the defect's least cost.", "The remaining notes are on the crystal's structure and ground state.", "Pr is calculated as trivalent, with its 4f electrons held in the core, so their moment and levels are left out. Its PAW file is pslibrary's, regenerated with an added f projector that was set by agreement with VASP.", "Pr's filled 4f level can really lie above the anions' bands, and narrow the gap greatly.", "The gap in r²SCAN is usually too narrow, unless a real 4f level lies inside it."], "caution": "Some of these results are doubtful; see the notes after them.", "structure": {"cell": {"a": 12.019, "c": 5.495}, "sites": [["Na", "2a", 0, 0, 0], ["Na", "8g", 0.0885, 0.3947, 0.4839], ["Pr", "8g", 0.1177, 0.8155, 0.48], ["Si", "8g", 0.1008, 0.2478, 0.991], ["O", "8g", 0.0371, 0.2183, 0.7378], ["O", "8g", 0.0452, 0.1832, 0.22], ["O", "8g", 0.1052, 0.3825, 0.0333], ["O", "8g", 0.2018, 0.7715, 0.0493], ["F", "2b", 0, 0, 0.5]], "relaxed_in": "r²SCAN", "starting_structure": "a calculated one from the Materials Project"}, "values": {"host_band_gap_eV": 6.24, "stable_charges": [1, -1], "transition_levels": [{"charges": "+1/-1", "above_valence_band_eV": 5.01, "below_conduction_band_eV": 1.23}], "formation_energy_with_fermi_level_at_valence_band_top_eV": {"+1": -2.03, "0": 3.14, "-1": 7.99}, "formation_energy_with_fermi_level_in_mid_gap_eV": 1.09, "growth_for_these_energies": {"favours_the_defect": "most", "chemical_potentials_from_elements_at_0_K_eV": {"Cl": -3.54, "O": -4.67}, "in_equilibrium_with": ["elemental Si", "solid NaF from the Materials Project", "solid Na₂SiO₃ from the Materials Project", "solid NaPr₉Si₆O₂₆ (structure by analogy)", "solid NaCl from the Materials Project"]}, "capture_of_a_carrier": {"charge_before": -1, "captures": "hole", "zero_phonon_line_eV": 4.85, "relaxation_energy_eV": 1.54, "mean_phonon_energy_meV": 68, "huang_rhys_factor": 22.6, "classical_barrier_to_nonradiative_capture_eV": 1.79, "emission_peak_if_radiative_eV": 3.31, "emission_width_at_300_K_eV": 0.82}}, "ground_state": {"method": "r²SCAN", "program": "our DFT code", "energy_above_hull_meV_per_atom": 0, "magnetic_order_without_4f_moments": "none"}, "notes_on_the_results": {"notes": ["Charges from +1 to −1 were calculated, in a supercell of 90 atoms whose images lie 11.8 Å apart. There, at one mean-value k-point, away from Γ, VASP relaxed twelve defect structures with PBEsol, and then, with r²SCAN, the best at each charge that the defect held. A relaxation stops, often at its first step in the second functional, once it is predicted to gain under 4 meV more in the first or 8 meV in the second, and that gain is counted. One that runs out of steps may have up to 50 meV left. The size correction (after Kumagai and Oba) uses a static permittivity of 10.5 to 16.8 by axis. Of three sites it is on the one that is lowest at a charge of +1, by 0.33 and 0.83 eV in PBEsol. Its other charges were started only there, and on another site its levels may differ. Of the four sites that O has, only three were calculated.", "The level (+1/−1) takes more than one electron at once (negative U), and there the charge 0 lies 0.16 eV higher.", "At a charge of +1, it has 1 Si at 2.20 Å, 4 Na at 2.60 to 3.17 Å and 1 Pr at 2.93 Å, where O had 1 Si at 1.64 Å, 4 Na at 2.48 to 3.03 Å and 1 Pr at 2.53 Å, and lies 0.4 Å off the site. At a charge of −1, it has 4 Na at 2.40 to 2.82 Å and 1 Pr at 2.79 Å, where O had 1 Si at 1.64 Å, 3 Na at 2.48 to 2.56 Å and 1 Pr at 2.53 Å (of which 1 Si is now 3.23 Å away), and lies 0.8 Å off the site, and one Si atom has moved 0.9 Å away from the defect's site.", "At a charge of −1 the defect can capture a hole from the valence-band top, which frees 4.85 eV. The atoms then move, by 3.8 amu^½ Å in mass-weighted distance, and give 1.54 eV to phonons, so the emission peaks at 3.31 eV. Of that relaxation, 0.43 eV is the correction for the cell's size, mostly for the ions' polarisation beyond it. The motion and its forces are only those within the cell. By the forces that set off that motion, the phonons' mean energy is 68 meV, and so the Huang–Rhys factor is 23. That makes the band 0.76 eV wide at half its height in the cold, and 0.82 eV at 300 K. The two states' parabolas cross 1.8 eV up, which is the classical barrier to capture without light. Any error in HSE06's gap passes into these energies. This capture is at the level (0/−1), 4.85 eV above the valence-band top and 1.39 eV below the conduction-band bottom. That isn't among the levels above, since the state at a charge of 0 misses being stable by 0.16 eV where it comes nearest. In that state, with one unpaired electron and 72% of the atoms' spin on one Si and two O, it has 4 Na at 2.46 to 2.79 Å, 1 Pr at 2.81 Å, 2 O at 2.98 Å and 1 Si at 2.99 Å, where O had 1 Si at 1.64 Å, 3 Na at 2.48 to 2.56 Å, 1 Pr at 2.53 Å and 2 O at 2.69 Å, and lies 0.7 Å off the site, and one Si atom has moved 0.8 Å away from the defect's site. Stiff modes rule the phonons' mean energy, so the Huang–Rhys factor is a lower bound. The hole is taken from its band's edge, though by this method it first traps itself in this crystal, by 1.01 eV, which would lower the zero-phonon line by as much. In our tests in GaN, this method's emission peaks were 0.15 to 0.9 eV too low.", "Cl₂, F₂ and O₂ are taken as no richer than at 1000 K and 1 bar, and all else is at 0 K. With the Fermi level less than 2.03 eV above the valence-band top its energy is below zero, so it would form until it had pushed the Fermi level back. The supercell's shape and volume were held, and the strain around this Cl reaches its images, so the formation energies may be too high or too low.", "Only the nearest neighbours are listed, so longer bonds may be left out. HSE06 often makes so wide a gap too narrow, by a few tenths of an eV or, in the widest, by over 2 eV, so levels may lie further from one edge or both than is given, and one just inside the true gap may be missed. The edges' error also passes into the formation energies of charged states, and of those with a shallow or localised carrier."], "on_the_method": {"known_error": "Twenty donors' levels were 0.15 eV from measured ones on average, but the seven deeper than 0.1 eV were 0.4 off and the worst 1.4; formation energies were 0.5 eV off for Schottky and Frenkel pairs, nearly all in halides, and a like calculation of neutral oxygen vacancies was 0.8 eV off."}}, "run_times": {"this_property": ["Our DFT code, r²SCAN single point (30 atoms, 24 k-points): 25 s on 4 vCPUs (Intel Xeon).", "Our DFT code, HSE06 single point with band energies (30 atoms, 24 k-points, bands at 1 k-point): 79 s on 16 vCPUs (AMD EPYC).", "Our DFT code, r²SCAN single point with band energies (30 atoms, 81 k-points, bands at 4 k-points): 14 s on 16 vCPUs (Intel Xeon).", "Our DFT code, r²SCAN DFPT Γ-point phonons, permittivity and Born charges with their ground state (30 atoms, 24 k-points): 25 min on 16 vCPUs (Intel Xeon).", "pydefect, finite-size charge corrections, 12 runs: 1 to 4 s each on 4 vCPUs (AMD EPYC), summing to 28 s.", "Its runs, timed or not, include those on the perfect crystal, and any on an element, but not those behind its hull of competing phases."]}}